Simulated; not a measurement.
{"formula": "SrAuSbTe3", "space_group": "P2_1/m", "property": "Bader charges", "method": {"name": "r²SCAN+rVV10, with Bader's analysis of the density", "program": "our DFT code", "known_error": "In our tests on over 100 crystals, our DFT code's and VASP's mean charges of an element differed by 0.01 e in the median, and by about 0.3 e at most, in perchlorates, where our DFT code's match a calculation with all the electrons."}, "notes": ["Sites are numbered by element in the order of the structure's list, and are given only where an element's atoms differ by 0.05 e or more.", "A Bader charge is not an oxidation state: in a salt it's usually smaller, and in an alloy it also counts how the atoms share the space.", "Our own script averages the atoms' charges, and gives any maximum of the density on a bond between two like atoms of a non-metal or metalloid to those atoms.", "The values leave out spin–orbit coupling.", "The remaining notes are on the crystal's structure and ground state.", "Without spin–orbit coupling, a narrow gap in r²SCAN+rVV10 of a compound of Sb, Te, Hg or Tl can be too wide as well as too narrow.", "With spin–orbit coupling a gap in r²SCAN+rVV10 is usually too narrow, so it needn't be nearer the real one than the gap without."], "structure": {"cell": {"a": 8.84, "b": 4.407, "c": 9.753, "beta": 101.02}, "sites": [["Sr", "2e", 0.1704, 0.25, 0.2659], ["Au", "2e", 0.0691, 0.25, 0.5816], ["Sb", "2e", 0.6637, 0.25, 0.1462], ["Te", "2e", 0.1062, 0.25, 0.8808], ["Te", "2e", 0.5761, 0.25, 0.8344], ["Te", "2e", 0.7382, 0.25, 0.4718]], "relaxed_in": "r²SCAN+rVV10", "starting_structure": "a calculated one from the Alexandria database"}, "values": {"mean_charges_e": {"Sr": 1.47, "Au": -0.33, "Sb": 0.73, "Te": -0.62}, "charges_of_unlike_sites_e": {"Te1": -0.69, "Te2": -0.72, "Te3": -0.45}, "mean_basin_volumes_Å3": {"Sr": 20.3, "Au": 23.6, "Sb": 24.3, "Te": 39.5}}, "ground_state": {"method": "r²SCAN+rVV10", "program": "our DFT code", "energy_above_hull_meV_per_atom": 88, "magnetic_order": "none"}, "run_times": {"this_property": ["Our DFT code, r²SCAN+rVV10 single point with Bader charges (12 atoms, 100 k-points): 16 s on 16 vCPUs (AMD EPYC)."]}}